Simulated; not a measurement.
{"formula": "PCl5", "space_group": "P4/n", "property": "effective masses", "method": {"name": "r²SCAN+rVV10 without spin–orbit coupling or phonons, as the bare bands' conductivity masses, averaged over each edge's carriers at 300 K", "program": "The DFT code and BoltzTraP2 26.3.1"}, "notes": ["A carrier's mass is the harmonic mean over directions.", "The distance to the next band is the least at one k-point, among the states within 0.1 eV of the edge.", "Values are capped at 50 mₑ. A heavier mass is only rough, and the interpolation's noise can make it far too light.", "The remaining notes are on the crystal's structure and ground state.", "A real form can lie above another if it is made at high pressure or temperature. DFT can also misrank two forms, as r²SCAN puts rutile above anatase, and hcp Co above bcc.", "In a crystal of molecules, the gap in r²SCAN+rVV10 was typically 35 to 45% narrower than by G₀W₀ in our tests."], "caution": "Some of these results are doubtful; see the notes after them.", "structure": {"origin_choice": 2, "cell": {"a": 9.059, "c": 7.504}, "sites": [["P", "2a", 0.25, 0.75, 0], ["P", "2c", 0.25, 0.25, 0.3822], ["Cl", "2c", 0.25, 0.25, 0.0972], ["Cl", "2c", 0.25, 0.25, 0.675], ["Cl", "8g", 0.0268, 0.1686, 0.3865], ["Cl", "8g", 0.0811, 0.7998, 0.1493]], "relaxed_in": "r²SCAN+rVV10", "starting_structure": "a measured one from the Crystallography Open Database"}, "values": {"electron_mass_mₑ": 2.1, "electron_masses_by_direction_mₑ": {"in the ab plane": 16, "along c": 0.76}, "electron_density_of_states_mass_mₑ": 4.2, "effective_density_of_conduction_states_at_300_K_per_cm3": 2.2e+20, "conduction_bottom_at": "Γ", "distance_to_the_next_conduction_band_eV": 0.0, "hole_mass_mₑ": 4.9, "hole_masses_by_direction_mₑ": {"in the ab plane": 3.3, "along c": "over 50"}, "hole_density_of_states_mass_mₑ": 5.5, "effective_density_of_valence_states_at_300_K_per_cm3": 3.2e+20, "valence_top_at": "Γ", "distance_to_the_next_valence_band_eV": 0.09}, "ground_state": {"method": "r²SCAN+rVV10", "program": "dft", "energy_above_hull_meV_per_atom": 8, "magnetic_order": "none"}, "notes_on_the_results": {"notes": ["Holes, whose edge lies at Γ: 3.34 mₑ in the ab plane and 130 along c, with a harmonic mean of 4.95. Their density-of-states mass, with all bands and valleys, is 5.47 mₑ. At the edge's own wavevector, the next band lies 0.24 eV lower. Among the states within 0.1 eV of the edge, that vertical distance falls to about 0.09 eV.", "The remaining notes are on the crystal's structure and ground state.", "The crystal lies 8 meV per atom above another structure of this formula, one from the Materials Project in space group C2/m, made of separate Cl, PCl₄ and PCl₆ groups."], "on_the_method": {"known_error": "We have no test on crystals of molecules or on bands as narrow as its holes', whose masses depend strongly on the functional, and whose real carriers often hop as small polarons."}}, "run_times": {"this_property": ["r²SCAN+rVV10 single point with band energies, 6 runs (24 atoms, 3×3×3 k-mesh): from 5 s (bands at 14 k-points) to 55 s (bands at 320 k-points) on 16 vCPUs, summing to 2.2 min.", "BoltzTraP2, band interpolation and Boltzmann transport (24 atoms, 8 bands, 384 irreducible k-points): 7 s on 4 vCPUs (AMD EPYC).", "Together these used 35 vCPU-minutes."]}}